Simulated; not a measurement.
{"formula": "Na2Eu2Ti3O10", "space_group": "I4/mmm", "property": "Mössbauer parameters", "of": {"nucleus": "151Eu"}, "method": {"name": "r²SCAN", "program": "dft", "known_error": "In our tests its isomer shifts missed 26 measured ones by 1.3 mm/s on average, of a range of 14."}, "notes": ["The parameters are for atoms at rest. Velocities are for the γ ray of 21.54 keV. The coupling is eQVzz, for the ground level's tabulated quadrupole moment Q of +903 mb (Stone, IAEA, INDC(NDS)-0833, 2021).", "The isomer shift is against EuF₃, from the density at the nucleus by a straight line that is fitted to the measured shifts of 26 sites. It spreads the shifts of Eu(II) about half as widely again as they are measured. For Eu(III) it has held only in oxides and a fluoride. Beside Cl and Br, r²SCAN left that ion partly divalent, and its shift 4 mm/s too low. We haven't compared this nucleus's calculated couplings with measured ones.", "Spin–orbit coupling is left out, which can move the gradients at and beside Eu. In our tests it moved some heavy elements' by next to nothing, and Bi's in Bi₂Se₃ by over half.", "The gradients are those of the magnetic state, whose order, uneven filling of the orbitals or slight distortion can give a site a gradient or an asymmetry that the structure's symmetry forbids.", "In a metal, Eu that is really trivalent or of intermediate valence can come out too nearly divalent, with a shift that is several mm/s too low.", "The remaining notes are on the crystal's structure and ground state.", "r²SCAN can make the volume of a compound of divalent Eu 5% too small. It also binds trivalent Eu too weakly, by about 0.6 eV for each Eu atom beyond its usual error, in our test against measurement.", "r²SCAN can choose the wrong magnetic order in a metal."], "caution": "The crystal's structure or ground state is in some doubt; see the notes after the results.", "values": {"sites": {"Eu": {"isomer_shift_mm_per_s": -2.4, "quadrupole_coupling_mm_per_s": null}}}, "structure": {"cell": {"a": 3.82, "c": 28.251}, "sites": [["Na", "4e", 0, 0, 0.2885], ["Eu", "4e", 0, 0, 0.4248], ["Ti", "2a", 0, 0, 0], ["Ti", "4e", 0, 0, 0.1463], ["O", "4c", 0, 0.5, 0], ["O", "4e", 0, 0, 0.0674], ["O", "4e", 0, 0, 0.208], ["O", "8g", 0, 0.5, 0.1317]], "relaxed_in": "r²SCAN", "starting_structure": "a calculated one from the Materials Project"}, "ground_state": {"method": "r²SCAN", "program": "dft", "energy_above_hull_meV_per_atom": 59, "magnetic_order": "ferromagnetic", "kind_of_order_is_decided_in_this_method": false}, "notes_on_the_results": {"notes": ["At Eu the calculation gives a quadrupole coupling eQVzz of +3.68 mm/s, from Vzz = +2.93 along c and η = 0, with Vzz in 10²¹ V/m².", "No quadrupole coupling is given as a value, since the f shell isn't half full, and this calculation can't be relied on for which of its orbitals are filled.", "No hyperfine field is given, since in our tests at Eu and Gd its contact part was 3 to 8 times the whole measured field.", "The remaining notes are on the crystal's structure and ground state.", "Its Eu has a moment of about 6 μB, which marks it as trivalent, or nearly so. The real trivalent ion has no moment in its ground state, since its orbital moment, which is left out here, cancels its spin. r²SCAN also puts its one empty majority-spin 4f level at or just above the Fermi level, which closes any real gap or makes it far too narrow.", "The magnetic order is undecided, since the lowest states are too close to rank with confidence.", "r²SCAN puts europium's filled 4f states too high, which often closes a gap, and then makes its magnetic order unreliable. In that functional the crystal's electrons nearly fill whole bands, so the real one may well be a semiconductor."]}, "run_times": {"this_property": ["r²SCAN single point with electric field gradients, 2 runs (17 atoms, spin-polarised): 61 s (484 k-points) and 78 s (1,152 k-points) on 16 vCPUs (AMD EPYC)."]}}